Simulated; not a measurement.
{"material": "amorphous SiO₂/largely crystalline HfO₂ with an oxide layer of 75% Ga and 25% Ba", "family": "dipole layers between amorphous silica and largely crystalline hafnia", "design": {"dopant": "Ga", "codopant": "Ba", "share": 25}, "added_cations_1e14_per_cm2": {"Ba": 1.81, "Ga": 5.44}, "method": "Learned potentials made this structure. NEP89 quenched the two films, and PET-MAD relaxed them, and then, with every mass set to 25 u, melted the middle of the stack at 5000 K, held it at 3200 K for 4.5 ps, cooled it to 1400 K in 9 ps and then to 100 K, and relaxed it. r²SCAN at 500 eV (PAW, Γ point, dipole correction) then relaxed it for up to 12 steps, towards 0.12 eV/Å. Atoms tagged 0 stayed where the potentials put them, and those tagged 2 moved as one body. The undoped stacks' and crystalline oxides' values were calculated beforehand in the DFT code, with the same PAW files. A threshold shift is the vacuum step of a blank, which is the same stack with a layer of HfO₂, less this stack's.", "check_against_measurements": "This method missed its check: for six elements, differences between mean shifts were 0.32 V off, where 0.25 was allowed and predicting no change gives 0.44. That supports a large change's direction, and not its size. The other quantities are unchecked. No measured shift was compared for Ba. No measured shift was compared for Ga.", "limits": "There is no silicon channel, gate metal or fixed charge, and the layer was put at the interface by hand. The potentials have no explicit long-range electrostatics. PET-MAD's energies favour large dipoles more than r²SCAN's do, so it probably exaggerates differences between layers. The slab's free faces can set its gap. The melt's height is fixed by an assumed volume for each oxide, which the added thickness mostly repeats.", "note": "This is one small glass. Its step scatters from glass to glass by 0.6 to 1.2 V, depending on the layer, so only the mean of many is a prediction. A state's shares are as the DFT code divides it among the atoms, and another division would give other shares.", "zero_of_the_shifts": "The blank only adds HfO₂ to HfO₂, which should shift nothing, yet its vacuum step lies 0.26 ± 0.05 V from that of the stack with no layer, for an unknown cause. So the zero of these shifts is unsure by about that much, and those from the blank were mostly more negative than the measured ones.", "threshold_shift_of_all_cells_V": {"mean": -0.39, "standard_error": 0.079, "cells": 128, "mean_from_the_stack_with_no_layer": -0.126}, "r2SCAN": {"vacuum_step_hafnia_less_silica_eV": -1.456, "slab_gap_eV": 4.067, "highest_filled_state_shares": {"Si": 0.04, "O": 0.95, "Hf": 0.0, "Ga": 0.0, "Ba": 0.01}, "lowest_empty_state_shares": {"Si": 0.02, "O": 0.56, "Hf": 0.14, "Ga": 0.25, "Ba": 0.03}, "threshold_shift_V": -0.566, "largest_force_left_eV_per_angstrom": 0.809, "dopants": {"Ba": {"effective_coordination_number": 5.29, "oxygen_bond_angstrom": 2.768, "share_of_its_oxygens_on_Si": 0.5, "share_of_its_oxygens_on_Hf": 0.5}, "Ga": {"effective_coordination_number": 4.02, "oxygen_bond_angstrom": 1.842, "share_of_its_oxygens_on_Si": 0.26, "share_of_its_oxygens_on_Hf": 0.63}}, "Si_O_Si_bridges": 43, "oxygens_on_one_Si": 10, "O_O_bonds": 0}, "structure_from_the_learned_potentials": {"cell_angstrom": [10.5, 10.5, 29.0], "elements": "Si O Si O Si O Si Si O O O Si O Si O O O Si O O O O Si O Si O O O O Si O O O O O O Si Si Si Si Si O O O O O Si O O O O O O O O O Si O O O Si Si O O O Si O Si O O Si Si O O Hf Hf O O Hf O Hf O O O O Hf Hf O Hf O Hf O O Hf O O O O O Hf O Hf O O O O Hf O O O O Hf O O Hf O O Hf Hf O O Hf O Hf Hf O Hf O O O Hf O O O Hf O O O O O O Hf Hf O O Ga O Ga O O O O Ba O O O Ga Ga Ga Ga Ba O O", "tags": "0101000011111101111111011001100100101110100001111000001000010100110100101212211221211221122211122111212111112212111122111222121212212212221212221111111111111111111", "positions_angstrom": [[3.743, 9.258, 7.412], [5.366, 3.771, 10.974], [0.996, 9.025, 6.57], [3.636, 1.863, 11.138], [5.669, 6.847, 7.578], [3.729, 0.395, 7.626], [1.188, 6.043, 6.251], [9.689, 3.949, 6.02], [9.845, 9.318, 12.312], [4.607, 1.331, 16.352], [7.366, 5.266, 10.923], [8.717, 1.328, 9.397], [1.311, 7.748, 10.553], [1.703, 4.49, 10.982], [6.398, 7.084, 9.003], [7.822, 8.271, 13.58], [5.368, 9.746, 14.74], [6.279, 5.228, 14.804], [0.399, 4.657, 10.038], [8.941, 0.014, 10.291], [6.314, 4.608, 13.326], [1.719, 3.299, 12.083], [3.985, 4.706, 6.372], [10.01, 1.389, 12.124], [1.379, 1.036, 14.732], [5.349, 4.508, 5.447], [6.988, 3.467, 7.28], [9.013, 2.712, 10.164], [10.356, 0.761, 15.039], [10.188, 5.199, 8.685], [9.614, 4.097, 7.647], [1.96, 1.03, 13.191], [8.946, 6.193, 8.97], [3.477, 3.138, 6.611], [1.812, 5.756, 12.003], [4.702, 2.614, 8.693], [6.671, 4.09, 11.839], [8.833, 8.034, 12.347], [4.182, 3.075, 10.165], [4.295, 1.884, 7.308], [9.119, 2.738, 11.804], [2.595, 9.152, 6.263], [4.532, 5.652, 7.623], [8.241, 4.316, 5.314], [0.747, 9.041, 8.181], [2.978, 4.178, 10.012], [1.085, 7.208, 12.082], [8.04, 7.76, 10.957], [10.006, 6.874, 12.502], [8.18, 1.117, 6.276], [0.695, 7.567, 5.904], [9.844, 1.242, 8.286], [0.072, 10.287, 6.082], [0.232, 5.026, 5.434], [1.136, 10.236, 10.459], [2.716, 5.594, 5.847], [6.854, 4.629, 6.129], [5.634, 1.477, 6.496], [7.288, 1.22, 8.687], [7.491, 2.699, 12.123], [9.772, 1.103, 6.634], [10.224, 0.005, 11.293], [5.046, 8.304, 7.075], [3.22, 8.6, 8.805], [5.464, 6.613, 14.714], [7.661, 6.54, 9.943], [6.85, 6.189, 6.639], [1.67, 8.944, 9.517], [0.929, 5.877, 7.862], [10.278, 2.436, 5.836], [2.85, 2.215, 12.534], [7.044, 1.832, 7.191], [7.851, 5.456, 15.324], [3.165, 3.011, 21.673], [5.418, 1.259, 18.276], [1.916, 6.503, 23.259], [6.019, 4.757, 23.683], [1.85, 4.855, 20.053], [2.804, 9.988, 19.486], [0.769, 4.754, 23.686], [1.916, 3.005, 23.259], [4.233, 1.242, 19.894], [8.414, 3.004, 21.674], [6.992, 1.236, 19.856], [4.122, 9.763, 17.864], [9.828, 8.253, 22.155], [7.166, 3.005, 23.26], [2.666, 4.889, 15.661], [2.754, 3.052, 19.594], [0.772, 8.254, 23.68], [4.578, 8.257, 22.155], [5.693, 10.007, 21.87], [4.362, 4.793, 19.998], [5.516, 4.668, 18.303], [9.365, 9.998, 17.992], [0.771, 1.256, 23.682], [8.413, 6.508, 21.673], [9.565, 1.211, 20.037], [3.116, 8.038, 15.91], [5.635, 8.267, 18.244], [3.212, 4.759, 23.631], [8.143, 6.455, 19.599], [0.442, 6.502, 21.87], [5.475, 4.355, 15.951], [4.341, 8.233, 19.951], [1.763, 8.227, 19.634], [8.105, 10.019, 19.571], [7.012, 8.227, 19.699], [0.444, 3.006, 21.869], [3.163, 10.004, 21.672], [0.182, 8.074, 16.084], [9.829, 4.753, 22.156], [1.095, 3.187, 18.275], [7.047, 4.698, 19.734], [0.185, 1.289, 18.342], [1.75, 1.262, 19.76], [8.463, 1.259, 23.631], [1.915, 10.004, 23.256], [0.229, 8.344, 18.105], [9.101, 2.439, 17.829], [3.912, 3.271, 17.943], [9.829, 1.256, 22.156], [6.021, 1.255, 23.685], [7.165, 6.506, 23.258], [8.087, 2.889, 19.481], [3.213, 8.255, 23.63], [2.928, 6.549, 19.625], [3.213, 1.257, 23.624], [7.063, 8.29, 16.326], [8.46, 4.756, 23.628], [4.578, 4.757, 22.156], [9.562, 4.795, 19.885], [8.464, 8.256, 23.631], [8.413, 10.007, 21.674], [3.713, 3.14, 15.653], [5.692, 3.006, 21.871], [3.164, 6.506, 21.673], [6.022, 8.258, 23.682], [1.372, 10.075, 17.982], [0.44, 10.004, 21.87], [6.594, 10.115, 18.048], [4.581, 1.255, 22.154], [7.167, 10.006, 23.26], [5.692, 6.508, 21.868], [6.68, 6.383, 17.974], [2.947, 6.384, 16.542], [9.662, 3.988, 12.566], [1.561, 8.547, 15.007], [1.847, 2.355, 15.548], [9.282, 6.641, 17.874], [1.47, 6.332, 17.952], [3.833, 2.793, 13.693], [0.169, 4.744, 14.501], [9.545, 8.209, 19.962], [4.191, 6.472, 17.954], [2.26, 10.263, 15.317], [7.998, 6.756, 16.568], [6.257, 8.206, 14.568], [4.005, 10.033, 15.91], [0.51, 4.875, 18.744], [8.077, 0.227, 15.55], [1.729, 8.036, 13.285], [6.511, 2.922, 18.048]]}, "structure_after_r2SCAN": {"cell_angstrom": [10.5, 10.5, 29.0], "elements": "Si O Si O Si O Si Si O O O Si O Si O O O Si O O O O Si O Si O O O O Si O O O O O O Si Si Si Si Si O O O O O Si O O O O O O O O O Si O O O Si Si O O O Si O Si O O Si Si O O Hf Hf O O Hf O Hf O O O O Hf Hf O Hf O Hf O O Hf O O O O O Hf O Hf O O O O Hf O O O O Hf O O Hf O O Hf Hf O O Hf O Hf Hf O Hf O O O Hf O O O Hf O O O O O O Hf Hf O O Ga O Ga O O O O Ba O O O Ga Ga Ga Ga Ba O O", "tags": "0101000011111101111111011001100100101110100001111000001000010100110100101212211221211221122211122111212111112212111122111222121212212212221212221111111111111111111", "positions_angstrom": [[3.743, 9.258, 7.412], [5.191, 3.677, 11.048], [0.996, 9.025, 6.57], [3.478, 1.715, 10.993], [5.669, 6.847, 7.578], [3.729, 0.395, 7.626], [1.188, 6.043, 6.251], [9.689, 3.949, 6.02], [9.872, 9.09, 12.244], [5.162, 1.058, 16.026], [7.3, 5.034, 10.647], [8.728, 1.254, 9.405], [1.314, 7.639, 10.399], [1.724, 4.422, 10.892], [6.398, 7.084, 9.003], [8.102, 7.794, 13.601], [5.709, 9.51, 14.367], [6.666, 4.97, 14.635], [0.36, 4.659, 10.061], [8.932, -0.117, 10.227], [6.496, 4.606, 13.122], [1.736, 3.277, 12.046], [3.985, 4.706, 6.372], [9.819, 1.113, 12.247], [1.728, 0.831, 14.779], [5.349, 4.508, 5.447], [6.988, 3.467, 7.28], [9.164, 2.554, 10.252], [10.853, 0.534, 15.518], [10.188, 5.199, 8.685], [9.614, 4.097, 7.647], [1.771, 1.072, 13.187], [8.946, 6.193, 8.97], [3.477, 3.138, 6.611], [2.048, 5.687, 11.854], [4.702, 2.614, 8.693], [6.644, 3.943, 11.664], [8.995, 7.729, 12.288], [4.096, 2.968, 10.129], [4.295, 1.884, 7.308], [9.082, 2.549, 11.891], [2.595, 9.152, 6.263], [4.532, 5.652, 7.623], [8.241, 4.316, 5.314], [0.747, 9.041, 8.181], [2.899, 4.04, 9.856], [1.266, 7.104, 11.926], [8.035, 7.524, 11.012], [10.228, 6.648, 12.366], [8.18, 1.117, 6.276], [0.695, 7.567, 5.904], [9.844, 1.242, 8.286], [0.072, 10.287, 6.082], [0.232, 5.026, 5.434], [1.115, 10.154, 10.491], [2.716, 5.594, 5.847], [6.854, 4.629, 6.129], [5.634, 1.477, 6.496], [7.288, 1.22, 8.687], [7.421, 2.546, 11.955], [9.772, 1.103, 6.634], [10.165, -0.16, 11.284], [5.046, 8.304, 7.075], [3.22, 8.6, 8.805], [5.712, 6.319, 14.767], [7.631, 6.434, 9.886], [6.85, 6.189, 6.639], [1.679, 8.919, 9.494], [0.929, 5.877, 7.862], [10.278, 2.436, 5.836], [2.796, 2.084, 12.44], [7.044, 1.832, 7.191], [8.201, 5.276, 15.065], [3.63, 2.676, 21.333], [5.886, 0.951, 18.027], [2.382, 6.168, 22.919], [6.485, 4.423, 23.343], [2.298, 4.487, 19.795], [3.238, 9.665, 19.152], [1.235, 4.419, 23.345], [2.382, 2.671, 22.919], [4.667, 0.925, 19.6], [8.88, 2.67, 21.333], [7.425, 0.937, 19.56], [4.595, 9.514, 17.555], [10.294, 7.919, 21.815], [7.632, 2.671, 22.92], [3.234, 4.658, 15.294], [3.156, 2.705, 19.273], [1.238, 7.919, 23.339], [5.044, 7.923, 21.815], [6.159, 9.672, 21.529], [4.8, 4.504, 19.675], [5.975, 4.367, 18.063], [9.793, 9.61, 17.661], [1.237, 0.921, 23.342], [8.879, 6.174, 21.332], [10.011, 0.881, 19.668], [3.594, 7.883, 15.551], [6.087, 7.983, 18.018], [3.678, 4.424, 23.291], [8.588, 6.14, 19.289], [0.908, 6.167, 21.529], [5.947, 4.005, 15.715], [4.784, 7.894, 19.622], [2.226, 7.928, 19.384], [8.589, 9.725, 19.255], [7.486, 7.926, 19.42], [0.91, 2.671, 21.529], [3.628, 9.67, 21.331], [0.592, 7.724, 15.784], [10.295, 4.419, 21.816], [1.466, 2.865, 17.991], [7.492, 4.384, 19.452], [0.626, 0.94, 17.851], [2.183, 0.918, 19.337], [8.929, 0.924, 23.291], [2.381, 9.669, 22.916], [0.723, 7.946, 17.838], [9.47, 2.065, 17.465], [4.345, 2.964, 17.647], [10.295, 0.922, 21.815], [6.486, 0.921, 23.344], [7.63, 6.172, 22.918], [8.555, 2.567, 19.155], [3.679, 7.921, 23.29], [3.326, 6.211, 19.242], [3.678, 0.923, 23.284], [7.348, 8.042, 16.105], [8.926, 4.422, 23.288], [5.044, 4.422, 21.816], [9.977, 4.462, 19.57], [8.93, 7.922, 23.291], [8.878, 9.673, 21.334], [4.16, 2.834, 15.445], [6.158, 2.672, 21.53], [3.629, 6.172, 21.332], [6.487, 7.924, 23.342], [1.848, 9.664, 17.626], [0.906, 9.67, 21.529], [7.063, 9.828, 17.776], [5.046, 0.921, 21.813], [7.632, 9.671, 22.92], [6.158, 6.173, 21.528], [7.113, 6.087, 17.696], [4.098, 6.166, 15.75], [9.612, 3.68, 12.832], [1.965, 8.327, 14.804], [2.37, 2.029, 15.623], [9.676, 6.345, 17.535], [1.752, 6.039, 17.824], [3.957, 2.464, 13.495], [0.587, 4.746, 14.405], [10.019, 7.848, 19.641], [4.636, 6.173, 17.571], [2.718, 10.059, 14.915], [8.392, 6.575, 16.302], [6.504, 7.961, 14.42], [4.433, 9.823, 15.63], [0.948, 4.539, 18.492], [8.437, 0.01, 15.407], [1.959, 8.001, 13.028], [6.95, 2.624, 17.769]]}, "run_times": ["melt and quench of 2 cells with the learned potential PET-MAD, 64 runs (163 atoms): 2,168 to 7,586 s each on 4 vCPUs (AMD EPYC, Intel Xeon).", "r²SCAN relaxation, 128 runs (163 atoms): 116 to 710 s each on 16 vCPUs (AMD EPYC, Intel Xeon).", "HSE06 single point, 4 runs (163 atoms): 454 to 679 s each on 16 vCPUs (AMD EPYC)."]}